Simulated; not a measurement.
{"formula": "YRhPd2B", "space_group": "P4/mmm", "property": "Bader charges", "method": {"name": "r²SCAN, with Bader's analysis of the density", "program": "our DFT code", "known_error": "In our tests on over 100 crystals, our DFT code's and VASP's mean charges of an element differed by 0.01 e in the median, and by about 0.3 e at most, in perchlorates, where our DFT code's match a calculation with all the electrons."}, "notes": ["A Bader charge is not an oxidation state: in a salt it's usually smaller, and in an alloy it also counts how the atoms share the space.", "Our own script averages the atoms' charges, and gives any maximum of the density on a bond between two like atoms of a non-metal or metalloid to those atoms.", "Electrons between the atoms, as in an electride, count as an atom's unless the density has a maximum there."], "structure": {"cell": {"a": 4.3, "c": 4.14}, "sites": [["Y", "1a", 0, 0, 0], ["Rh", "1c", 0.5, 0.5, 0], ["Pd", "2e", 0, 0.5, 0.5], ["B", "1d", 0.5, 0.5, 0.5]], "relaxed_in": "r²SCAN", "starting_structure": "a calculated one from the Alexandria database"}, "values": {"mean_charges_e": {"Y": 1.83, "Rh": -0.66, "Pd": -0.57, "B": -0.03}, "mean_basin_volumes_Å3": {"Y": 13.9, "Rh": 18.8, "Pd": 18.4, "B": 7.0}}, "ground_state": {"method": "r²SCAN", "program": "our DFT code", "energy_above_hull_meV_per_atom": 96, "magnetic_order": "none"}, "run_times": {"this_property": ["Our DFT code, r²SCAN single point with Bader charges (5 atoms, 1,134 k-points): 28 s on 4 vCPUs (Intel Xeon)."]}}